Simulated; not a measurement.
{"reaction": "[MoCl₄(H₂O)₂] + e⁻ ⇌ [MoCl₄(H₂O)₂]⁻", "what": "Reduction of Mo(IV) with 4 × chloride, at a net charge of 0, to Mo(III), with no proton", "ligand": {"name": "chloride", "as_a_neutral_molecule": "HCl", "SMILES_without_its_movable_protons,_and_with_its_donors_numbered": "[Cl-:1]"}, "about": "An equilibrium in water at 25 °C and infinite dilution, of the sort that decides what wet etches, cleans and polishes dissolve and keep in solution. A complex here has one central atom, and is given in its lowest form found, with whatever number of bound waters that has. Ions and ligands are crossed to fill series, so many of these species would really precipitate, polymerise or react further, or form too slowly to be seen, and none of that is considered.", "series": ["Reduction of M(IV) with 4 × chloride, at a net charge of 0, to M(III), with no proton", "Reduction of Mo(IV) with 4 × L, at a net charge of 0, to Mo(III), with no proton", "Reduction of Mo(IV) with n × chloride, at a net charge of 0, to Mo(III), with no proton", "Reduction of Mo(IV) with 4 × chloride, at a net charge of q, to Mo(III), with no proton"], "method": {"solvent": "There are two models of the water, both inside a continuum. The fuller one gives each solute 12 explicit outer waters, beyond any that are bound to its centre. The other has no outer waters. The continuum has no hydrogen bonds, and hydrates small or highly charged ions too weakly, so without outer waters a reaction that neutralises charge is often too favourable by many powers of ten.", "structures": "The learned potential OrbMol-v2, with a cheap continuum and corrections from DFT, searched the number of bound waters, the donors, the protons' places, the shape and the conformation. The lowest forms were then relaxed in B3LYP-D4 by PySCF, in C-PCM water with SMD's radii, with def2-SVP on H to F, def2-TZVP on heavier atoms (less the main groups' f functions), and diffuse functions on N, chalcogens and halogens. They were ranked by their free energy in ωB97M-V, the main method, less 8 kJ/mol for each bound water, which is our estimate of its gain from outer waters. The lowest was given outer waters, as were any close second and any likely form with one or two more bound waters, which may last only among outer ones. The lowest of those was then taken, by that method and the potential's vibrations, or by DFT's own where those were in doubt. It's used in every method. The model with no outer waters uses the form from which that cluster was begun, which needn't be its own lowest. Except under its clusters, a species is described below as it is with no outer waters.", "outer_waters": "The learned potential searched about 250 arrangements of the outer waters on that form, and B3LYP-D4 relaxed the whole of the likeliest cluster in which the solute keeps its protons and ligands. Its vibrations are from one-sided differences of DFT's forces, less the potential's estimate of their anharmonic error. A solute X has the chemical potential of X(H₂O)₁₂, less that of (H₂O)₁₂ at a twelfth of the liquid's concentration. One minimum so stands for the liquid's many arrangements. Bound waters may come off as it relaxes, which leaves more than 12 outer ones, and those further ones are subtracted at water's own chemical potential. The solute's conformation isn't searched again among the waters, so it may keep an inner hydrogen bond that they would really open. A free ligand, or an ion with only water's ligands, usually has the mean of two or three independent searches. Any CCSD(T) value with outer waters is ωB97M-V's, plus what CCSD(T) changes in the reaction without them, in which each proton is for this counted as H₃O⁺ less H₂O. There is none if a species has another form among the waters.", "free_energies": "All methods share the terms for nuclear motion: a rigid rotor with B3LYP-D4's unscaled harmonic vibrations, from differences of its forces, with Grimme's free-rotor entropy for modes under about 100 cm⁻¹. Small imaginary wavenumbers, which waters' nearly free turns often give, count as real. The terms include the spin's multiplicity and the symmetry number, which for a complex and its clusters is that of its donors on the nearest ideal polyhedron, halved if it's chiral and its ligand isn't. A linear complex has the whole molecule's, if that is larger. Other forms, conformers and orbital degeneracy aren't counted. Solutes are at 1 mol/L, and water is the pure liquid.", "stand_ins": "So it searched again, with a closed-shell element standing in for the centre, for the outer waters of [MoCl₄(H₂O)₂], and for the forms and outer waters of [MoCl₄(H₂O)₂]⁻. DFT relaxed both results with the real element, and the second was taken if it was clearly lower or a new form.", "energies": "Final energies are single points by PySCF, in the def2-TZVPD basis with density fitting, in SMD's continuum of water at 25 °C, with SMD18's radii for Br and I and at least 2 Å for each metal. Elements past Kr have def2's scalar-relativistic core potentials, and there is no other relativity, no spin–orbit coupling and no counterpoise correction. The second continuum is C-PCM, with 1.2 times the van der Waals radii (1.32 Å for H, and at least 2.4 Å for metals) and no surface tensions. The values in a vacuum are on the same structures. There most ions with two or more negative charges don't bind their last electrons, which only the basis holds in. Open shells are unrestricted. Several fillings of the centre's open shell were tried where its levels lie close.", "water": "With outer waters, a water molecule's chemical potential is the step from (H₂O)₁₂ to (H₂O)₁₃, by the means of about 16 searches of each. Without them, it's that of one molecule in the continuum, at 55.34 mol/L.", "protons": "With outer waters, the proton's chemical potential is calculated, as the step from (H₂O)₁₂ to H⁺(H₂O)₁₂. Without them it isn't calculated: its hydration free energy is −1112.5 kJ/mol, which Tissandier and colleagues derived from measurements (as given by Kelly, Cramer and Truhlar, J. Phys. Chem. B 111, 408).", "electrons": "The electron is at the standard hydrogen electrode, with H₂ gas at 1 bar calculated in the same method.", "properties": "Charges, spins and Wiberg's bond orders are of ωB97M-V's orbitals in SMD, in intrinsic atomic orbitals that are built on the free atoms' Hartree–Fock orbitals. The frontier levels are that calculation's too, where the lowest empty one is often a diffuse state, and the dipole is about the centre of mass.", "tests": "Of 464 species that were searched again with twice the starts, 13 came out over 14 kJ/mol lower with outer waters, which is 2.5 powers of ten in a constant, and 13 as much higher. The largest fall was 25 kJ/mol. Of 925 searches of outer waters on ions that had several, 1 ended over 25 kJ/mol above their middle one, or the lower of two. Such a stray is left out, but wouldn't be noticed in a complex with a ligand, which nearly always has only one. In 189 reactions with no outer waters, ωB97M-V/def2-QZVPPD was 2.9 kJ/mol from the main method on average (4.2% of their free energies' mean size). In 189 reactions with no outer waters, ωB97M-V by Psi4 was 0.9 kJ/mol from the main method on average (1.3% of their free energies' mean size).", "runs": "The runs below include those on rival forms, whose warnings needn't apply to the forms that are used."}, "results": [{"model": "with 12 outer waters", "equation": "[MoCl₄(H₂O)₂] + e⁻ ⇌ [MoCl₄(H₂O)₂]⁻", "known_error": "Against 76 potentials that were measured, or follow from measured constants, ωB97M-V's values with 12 outer waters were 0.20 V off on average (34% of their mean size), with a mean error of +0.12. The other methods' average misses were: PBE0-D3(BJ) 0.19, r²SCAN-D4 0.31, CCSD(T) 0.08 (on 12). Between like-charged cases that differ only in the ion or the ligand, the 104 changes were off by 35% of their measured mean size, and 96% of the 83 of 0.2 V or more had the right sign. Within one oxidation state, the 46 changes were off by 14% of their measured mean size, and 100% of the 35 of 0.2 V or more had the right sign. The check of ωB97M-V, whose marks were 0.3 V, 50% and 85%, was passed. For the 5 with this case's charges, the mean error was +0.05, with a standard deviation of 0.33. For the 6 with this ligand, the mean error was +0.02, with a standard deviation of 0.19. Too few have this ion to give an error for those.", "scatter": "Independent searches of one solute's outer waters scatter by about 6 kJ/mol, which here is a standard deviation of about 0.08 in the value.", "standard potential against the hydrogen electrode, in V": {"ωB97M-V": 0.83, "PBE0-D3(BJ)": 0.66, "r²SCAN-D4": 0.37}, "agreement": "The 3 methods agree in sign, and span 0.46, or 55% of ωB97M-V's value. They share the structures and the model of the water, whose errors aren't in that spread."}, {"model": "with no outer waters", "equation": "[MoCl₄(H₂O)₂] + e⁻ ⇌ [MoCl₄(H₂O)₂]⁻", "known_error": "Against 76 potentials that were measured, or follow from measured constants, ωB97M-V's values with no outer waters were 0.47 V off on average (83% of their mean size), with a mean error of +0.43. The other methods' average misses were: PBE0-D3(BJ) 0.36, r²SCAN-D4 0.27, LC-ωPBE-D3(BJ) 0.44, CCSD(T) 0.29 (on 12). Between like-charged cases that differ only in the ion or the ligand, the 104 changes were off by 29% of their measured mean size, and 99% of the 83 of 0.2 V or more had the right sign. Within one oxidation state, the 46 changes were off by 18% of their measured mean size, and 100% of the 35 of 0.2 V or more had the right sign. The check of ωB97M-V, whose marks were 0.3 V, 50% and 85%, was missed. For the 5 with this case's charges, the mean error was +0.32, with a standard deviation of 0.23. For the 6 with this ligand, the mean error was +0.51, with a standard deviation of 0.38. Too few have this ion to give an error for those.", "standard potential against the hydrogen electrode, in V": {"ωB97M-V": 1.02, "PBE0-D3(BJ)": 0.64, "r²SCAN-D4": 0.44, "LC-ωPBE-D3(BJ)": 0.94}, "agreement": "The 4 methods agree in sign, and span 0.58, or 57% of ωB97M-V's value. They share the structures and the model of the water, whose errors aren't in that spread.", "in_another_continuum": {"ωB97M-V in C-PCM": 1.25}}], "free_energy's_parts_kJ_per_mol, with H₂ as the reductant": {"ωB97M-V energy in a vacuum": 1238.9, "ωB97M-V SMD solvation": -202.7, "the protons' cited hydration": -1112.5, "B3LYP-D4 nuclear motion, with spin and symmetry": -21.9, "total with no outer waters": -98.2, "ωB97M-V change to the model with outer waters": 18.3, "total with 12 outer waters": -79.9}, "species": [{"species": "[MoCl₄(H₂O)₂]", "spin": "triplet", "spins_tried": ["triplet", "singlet"], "ωB97M-V_⟨S²⟩": 2.015, "coordination_number": 6, "shape": "distorted octahedral", "opposite_each_other": ["Cl and Cl", "Cl and H₂O", "Cl and H₂O"], "bonds_to_the_centre": [{"donor": "Cl", "B3LYP-D4_lengths_Å": [2.324, 2.325, 2.341, 2.342], "ωB97M-V_bond_orders": [0.84, 0.83, 0.79, 0.79]}, {"donor": "H₂O", "B3LYP-D4_lengths_Å": [2.234, 2.235], "ωB97M-V_bond_orders": [0.28, 0.28]}], "ωB97M-V_charges_e": {"Mo": 1.28, "Cl, on average": -0.41, "H₂O, on average": 0.18}, "ωB97M-V_spin_on_the_centre": 1.83, "most_positive_proton": {"on": "O", "ωB97M-V_charge_e": 0.442, "B3LYP-D4_bond_length_Å": 0.973}, "ωB97M-V_levels_eV": {"highest filled": -9.296, "lowest empty": -2.22}, "ωB97M-V_dipole_D": 12.79, "ωB97M-V_SMD_solvation_energy_kJ_per_mol": -103.8, "B3LYP-D4_zero_point_energy_kJ_per_mol": 143.1, "symmetry_number": 2, "searched": {"relaxations by the learned potential": 352, "constitutions ranked by DFT": 12, "forms that DFT began to relax": 15}, "B3LYP-D4_harmonic_wavenumbers_cm⁻¹": "87 96 107 112 130 145 154 165 172 204 206 295 298 324 342 346 361 408 440 658 670 1582 1586 3719 3721 3794 3795", "B3LYP-D4_atoms_Å": "Mo 0.000 0.000 0.000; Cl -0.540 2.264 -0.256; Cl 1.286 -1.802 0.760; Cl -2.103 -0.803 0.581; Cl -0.260 -0.669 -2.212; O 2.032 0.759 -0.541; O 0.255 0.656 2.120; H 2.157 1.720 -0.620; H 2.794 0.426 -0.034; H 0.408 1.600 2.299; H 0.878 0.166 2.685", "its_clusters_with_outer_waters": [{"hydrogen_bonds_given_to_the_outer_waters": 4, "hydrogen_bonds_taken_from_them": 2, "ωB97M-V_charge_on_them_e": 0.38, "B3LYP-D4_bonds_to_the_centre_Å": {"Cl": [2.339, 2.34, 2.418, 2.435], "H₂O": [2.069, 2.096]}, "ωB97M-V_chemical_potential_less_that_with_no_outer_waters_kJ_per_mol": -34.8}], "the_first_cluster's_B3LYP-D4_atoms_Å": "Mo 0.000 0.000 0.000; Cl -0.652 2.145 -0.906; Cl 0.893 -2.041 0.984; Cl -2.058 -0.284 1.075; Cl -0.564 -1.110 -1.982; O 1.913 0.350 -0.783; O 0.756 1.017 1.636; H 2.157 1.277 -1.107; H 2.734 0.002 -0.285; H 0.915 2.024 1.583; H 1.541 0.640 2.148; O 2.960 0.264 2.817; H 2.975 -0.382 3.538; H 3.446 -0.142 2.056; O 3.912 2.898 2.291; H 3.670 2.017 2.646; H 4.382 2.695 1.451; O 5.004 2.161 -0.170; H 5.841 2.478 -0.539; H 4.298 2.427 -0.807; O 4.075 -0.335 0.448; H 4.521 -1.109 0.022; H 4.603 0.467 0.221; O 2.776 2.644 -1.694; H 2.231 3.422 -1.497; H 2.771 2.540 -2.685; O 5.420 -0.710 -3.086; H 4.447 -0.583 -3.234; H 5.736 0.143 -2.753; O 2.703 2.065 -4.321; H 2.701 1.089 -4.170; H 3.523 2.247 -4.805; O 1.370 3.524 1.593; H 2.336 3.409 1.805; H 1.338 3.865 0.686; O 2.721 -0.512 -3.429; H 2.440 -1.426 -3.689; H 2.351 -0.367 -2.537; O 2.667 -3.614 -1.281; H 2.091 -3.119 -0.667; H 3.560 -3.214 -1.162; O 2.018 -3.106 -3.881; H 2.656 -3.588 -4.428; H 2.236 -3.358 -2.946; O 5.129 -2.380 -0.984; H 5.935 -2.864 -0.749; H 5.351 -1.828 -1.781"}, {"species": "[MoCl₄(H₂O)₂]⁻", "spin": "quartet", "spins_tried": ["quartet"], "ωB97M-V_⟨S²⟩": 3.765, "coordination_number": 6, "shape": "octahedral", "opposite_each_other": ["Cl and Cl", "Cl and H₂O", "Cl and H₂O"], "bonds_to_the_centre": [{"donor": "Cl", "B3LYP-D4_lengths_Å": [2.431, 2.432, 2.463, 2.463], "ωB97M-V_bond_orders": [0.61, 0.61, 0.53, 0.53]}, {"donor": "H₂O", "B3LYP-D4_lengths_Å": [2.23, 2.231], "ωB97M-V_bond_orders": [0.27, 0.27]}], "ωB97M-V_charges_e": {"Mo": 1.14, "Cl, on average": -0.61, "H₂O, on average": 0.16}, "ωB97M-V_spin_on_the_centre": 2.82, "most_positive_proton": {"on": "O", "ωB97M-V_charge_e": 0.434, "B3LYP-D4_bond_length_Å": 0.973}, "ωB97M-V_levels_eV": {"highest filled": -7.992, "lowest empty": 0.544}, "ωB97M-V_dipole_D": 15.5, "ωB97M-V_SMD_solvation_energy_kJ_per_mol": -306.6, "B3LYP-D4_zero_point_energy_kJ_per_mol": 140.5, "symmetry_number": 2, "searched": {"relaxations by the learned potential": 352, "constitutions ranked by DFT": 11, "forms that DFT began to relax": 18}, "B3LYP-D4_harmonic_wavenumbers_cm⁻¹": "86i 94 102 106 116 122 131 153 156 159 164 253 277 279 292 328 341 441 467 619 638 1566 1571 3720 3722 3796 3798", "B3LYP-D4_atoms_Å": "Mo 0.000 0.000 0.000; Cl -1.305 1.823 -0.943; Cl -0.705 0.429 2.321; Cl 0.579 -0.985 -2.182; Cl 2.044 1.305 0.169; O -1.797 -1.318 -0.106; O 1.070 -1.758 0.858; H 0.737 -2.058 1.721; H -2.091 -1.693 0.742; H -1.716 -2.070 -0.717; H 1.092 -2.547 0.290", "its_clusters_with_outer_waters": [{"hydrogen_bonds_given_to_the_outer_waters": 4, "hydrogen_bonds_taken_from_them": 7, "ωB97M-V_charge_on_them_e": 0.03, "B3LYP-D4_bonds_to_the_centre_Å": {"Cl": [2.438, 2.483, 2.485, 2.49], "H₂O": [2.169, 2.171]}, "ωB97M-V_chemical_potential_less_that_with_no_outer_waters_kJ_per_mol": -23.5}], "the_first_cluster's_B3LYP-D4_atoms_Å": "Mo 0.000 0.000 0.000; Cl -0.842 2.287 -0.040; Cl -0.824 -0.400 2.315; Cl 0.747 0.121 -2.367; Cl 2.270 0.660 0.761; O -1.943 -0.703 -0.666; O 0.626 -2.077 0.026; H 0.217 -2.708 0.661; H -2.140 -1.648 -0.378; H -2.074 -0.719 -1.659; H 0.710 -2.542 -0.852; O -4.908 -2.343 1.176; H -5.726 -2.623 0.740; H -4.796 -1.387 0.934; O -4.363 0.240 0.453; H -4.104 0.739 1.261; H -3.507 0.029 0.021; O -1.768 -3.663 -2.644; H -0.792 -3.619 -2.572; H -2.089 -3.582 -1.720; O 3.574 -3.640 -1.956; H 3.769 -4.562 -1.732; H 3.704 -3.133 -1.111; O 3.899 -2.204 0.341; H 3.454 -2.690 1.077; H 3.430 -1.349 0.310; O -2.181 -1.015 -3.306; H -1.292 -0.674 -3.509; H -2.054 -1.993 -3.201; O 2.104 -0.910 3.561; H 2.386 -0.370 2.795; H 1.131 -0.847 3.499; O 2.596 -3.408 2.477; H 1.719 -3.693 2.170; H 2.418 -2.551 2.937; O -2.584 -3.174 0.014; H -3.453 -3.002 0.458; H -1.961 -3.480 0.708; O 0.975 -3.079 -2.421; H 1.012 -2.170 -2.774; H 1.924 -3.362 -2.330; O -0.518 -3.845 1.786; H -0.349 -4.797 1.858; H -0.682 -3.536 2.692; O -3.355 1.542 2.714; H -2.518 1.036 2.666; H -3.772 1.246 3.538"}], "run_times": ["a search by a learned potential (OrbMol-v2, with a cheap continuum), with single points and forces by B3LYP-D4 in C-PCM water in PySCF, 3 runs (14 atoms): 143 to 201 s each on 8 vCPUs (AMD EPYC).", "relaxation of the likeliest forms by B3LYP-D4 in C-PCM water, in PySCF, 5 runs (11 to 14 atoms): 103 to 554 s each on 8 vCPUs (AMD EPYC, Intel Xeon).", "a search by a learned potential (OrbMol-v2, with a cheap continuum), with single points by B3LYP-D4 in C-PCM water in PySCF (3 atoms): 18 s on 8 vCPUs (AMD EPYC).", "relaxation of the likeliest forms by B3LYP-D4 in C-PCM water, in PySCF (3 atoms): 17 s on 4 vCPUs (AMD EPYC).", "vibrations by B3LYP-D4 in C-PCM water, in PySCF, 2 runs (2 to 3 atoms): 5 to 7 s each on 4 vCPUs (AMD EPYC).", "def2-TZVPD single points in PySCF, in four functionals in SMD water, and in ωB97M-V also in C-PCM and a vacuum, 11 runs (2 to 11 atoms): 5 to 738 s each on 4 vCPUs (AMD EPYC, Intel Xeon).", "vibrations by B3LYP-D4 in C-PCM water, in PySCF, 2 runs (11 atoms): 178 to 233 s each on 16 vCPUs (AMD EPYC).", "a search of outer waters by a learned potential (OrbMol-v2, with a cheap continuum), 2 runs (47 atoms): 759 to 796 s each on 32 vCPUs (AMD EPYC).", "relaxation with outer waters by B3LYP-D4 in C-PCM water, in PySCF, 4 runs (47 atoms): 1,444 to 2,519 s each on 16 vCPUs (AMD EPYC, Intel Xeon).", "a search of outer waters by a learned potential (OrbMol-v2, with a cheap continuum), with a closed-shell stand-in for the centre, 2 runs (47 atoms): 1,089 to 1,233 s each on 32 vCPUs (AMD EPYC).", "vibrations with outer waters by B3LYP-D4 in C-PCM water, in PySCF, 6 runs (47 atoms): 1,204 to 1,972 s each on 32 vCPUs (AMD EPYC, Intel Xeon).", "def2-TZVPD single points in PySCF, in three functionals in SMD water, 2 runs (47 atoms): 1,123 to 1,803 s each on 16 vCPUs (AMD EPYC).", "a search by a learned potential (OrbMol-v2, with a cheap continuum and a closed-shell stand-in for the centre), with single points and forces by B3LYP-D4 in C-PCM water in PySCF (11 atoms): 242 s on 8 vCPUs (AMD EPYC).", "relaxation by B3LYP-D4 in C-PCM water, in PySCF (2 atoms): 17 s on 4 vCPUs (AMD EPYC)."]}